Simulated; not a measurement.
{"step": "CH3OH* + O* → CH3O* + OH*", "covered_by": "O*, 12 in the cell, or 10.7 a nm²", "face": "Mo(110)", "about": "Part of a network of reactions for the thermal atomic layer deposition of Mo on itself. The slab was cut from the crystal at rev-vdW-DF2's lattice (a = 3.149 Å), and is 6.7 Å thick, with its lowest 50% of atoms held. In rev-vdW-DF2's tests of this slab with Cl, CO and an adatom, a finer k-mesh than the energies' moved an energy of adsorption by up to 0.03 eV (1.5%), a wider cell (where the site was the same) by 0.02 eV (0.8%), and more held layers by 0.02 eV (0.9%), where the percentages are of those energies' mean size. ", "method": "Plane-wave PAW DFT in our DFT code. rev-vdW-DF2 made the structures and vibrations, from starts that learned potentials proposed, and r²SCAN+rVV10, optB88-vdW and RPBE are single points on those structures. optB88-vdW is close kin to rev-vdW-DF2, so their agreement shows little. RPBE has no dispersion, so it binds large fragments too weakly, to the slab and to each other. A star marks what is adsorbed. Energies are electronic, with no zero-point energy unless they say so. PET-MAD ran with D3 dispersion. The slab is Mo64, with its lowest 32 atoms held, in a cell of 1.12 nm² by 25 Å, with a dipole correction. Its k-mesh is 2×2 shifted for structures and 3×3 for energies, which are extrapolated from a Gaussian smearing of 0.2 eV. Each energy had a search for lower electronic states. rev-vdW-DF2's also tested for a magnet, and the other methods have spin only where it found one. In a bond or a structure the slab's atoms are marked (s) and the layer's (l), and z is from the slab's highest atom under the layer alone. Atoms count as bonded within 1.22 times the sum of their covalent radii plus 0.1 Å, and hollows of different stacking aren't told apart. Wavenumbers are with the slab held still, so by the reduced mass the stretch of a bond to one of its atoms is too low, by up to about half where that atom is much the lighter. The layer is held still too, so the stretch of a heavy atom's bond to one of its light atoms can be several times too low. The layer's copies are spectators, and whatever the equation names is added to them. Every structure has that same count, which stay whole on the slab but are arranged anew, and its energy is taken against the layer alone, as its own search arranged it, which needn't be the lowest way. What is added can squeeze the spectators into the rest of a small cell, which can cost more than on a wide face at this coverage. Only a metal atom that is added, bare or in a complex, may bond to spectators, and not if one of its ligands is their like. Any other bond to one counts as another species, and so as another step. Whether such a layer would form, or last at a process's temperature, isn't tested here. Each reactant and product is at its lowest found, in a cell of its own with the whole layer.", "the_layer_alone_in_rev-vdW-DF2": {"copies_by_their_bonds": {"O to 3 Mo": 11, "O to 4 Mo": 1}}, "search": "The learned potential PET-MAD began 18 scans and 40 guesses with the bonds half made, tried tops in 64 further arrangements of the spectators, and refined the lowest. DFT tried 2 of its lowest paths, and a lower one may exist. Moves between sites, of the spectators too, are taken to be faster than the step.", "known_errors": ["Against 15 barriers of small molecules on Ru, Rh, Ir and NiAl, derived from measurements (three are those of functionals that match molecular beams, one of them RPBE), the mean absolute error was 0.41 eV (46% of the mean size) in rev-vdW-DF2, 0.50 (55%) in r²SCAN+rVV10, 0.35 (39%) in optB88-vdW and 0.16 (18%) in RPBE. On average rev-vdW-DF2 put the 7 from the gas 0.56 eV (77%) too low, the 5 splittings on the surface 0.29 eV (31%) too low and the 3 recombinations 0.28 eV (22%) too high. In rev-vdW-DF2, 29 differences between them of over 0.2 eV (0.87 on average) were 58% off, and 86% had the right sign. So rev-vdW-DF2 missed our pass mark (0.2 eV and 25%, with differences under 50% off and 85% right in sign). RPBE met it. Trends between faces are barely tested. No measured case had a halogen, a precursor or a large ligand, or was on Mo or a silicide.", "That check is of clean faces. Among spectators only two values were checked, water's binding among O on Ru and CO's barrier to burning among O on Rh (with 0.44 of a layer, against the measured 0.5), and the mean absolute error was 0.18 eV (20% of the mean size) in rev-vdW-DF2, 0.33 (37%) in r²SCAN+rVV10, 0.18 (21%) in optB88-vdW and 0.27 (30%) in RPBE. These are too few for a pass.", "A lower arrangement may exist. A fragment that is no step's reactant has seldom had such a start.", "Of 161 random states and tops on covered faces, a search twice as long from another seed found one lower by over 0.1 eV for 29 (18%), by 1.12 eV at most, and only a higher one for 25. It found one for 1 of the 2 that had none.", "In 14 random cases with no spin in the narrower cells, VASP's r²SCAN+rVV10 gave the saddles' heights over their two ends within 0.008 eV of this program's on average (1.0% of their mean size), and 0.04 eV at worst."], "outcome": "The top is a saddle that was converged on DFT's forces, with a negative curvature along its mode. DFT relaxations from its two sides gave the structures before and after it. Those could stop at 0.05 eV/Å, so either may be a shelf and no true minimum.", "top_above_the_reactants_eV": {"covered": {"r²SCAN+rVV10": 0.66, "RPBE": 0.91}, "clean": {"rev-vdW-DF2": 0.17, "r²SCAN+rVV10": 0.15, "optB88-vdW": 0.19, "RPBE": 0.4}}, "top_above_the_products_eV": {"covered": {"rev-vdW-DF2": 1.39, "r²SCAN+rVV10": 1.52, "optB88-vdW": 1.41, "RPBE": 1.39, "range": "0.13 eV, 9% of their mean size (0.13 eV without RPBE)"}, "clean": {"rev-vdW-DF2": 0.63, "r²SCAN+rVV10": 0.67, "optB88-vdW": 0.66, "RPBE": 0.58}}, "reaction_energy_eV": {"covered": {"rev-vdW-DF2": -0.77, "r²SCAN+rVV10": -0.86, "optB88-vdW": -0.79, "RPBE": -0.48, "range": "0.38 eV, 52% of their mean size (0.09 eV without RPBE)", "signs": "agree"}, "clean": {"rev-vdW-DF2": -0.46, "r²SCAN+rVV10": -0.53, "optB88-vdW": -0.47, "RPBE": -0.18}}, "rise_of_the_top_from_the_clean_face_eV": {"r²SCAN+rVV10": 0.77, "optB88-vdW": 0.75, "RPBE": 1.05, "signs": "agree"}, "rates": {"about": "By transition-state theory, at kT/h over the highest in free energy of the top and the two sides, with no tunnelling, diffusion or count of equivalent paths. Where two fragments meet, a constant is per site, and is to be multiplied by both coverages. The adsorbate's atoms vibrate harmonically on a rigid slab, with imaginary modes and those under 50 cm⁻¹ raised to that, which understates the entropy of what is loosely bound. They leave out the layer's own vibrations and the entropy of its arrangements.", "°C": [200, 300, 400], "forward": {"rev-vdW-DF2_zero_point_change_to_the_top_eV": -0.12, "rev-vdW-DF2_prefactor_over_the_top_at_300_°C_per_s": "2.1e+12", "log10_rate_constant_per_s": {"rev-vdW-DF2": [7.0, 8.0, 8.6], "r²SCAN+rVV10": [6.6, 7.6, 8.3], "optB88-vdW": [7.0, 7.9, 8.6], "RPBE": [3.9, 5.4, 6.4], "range": [3.1, 2.6, 2.2], "range_without_RPBE": [0.4, 0.4, 0.3]}}, "backward": {"rev-vdW-DF2_zero_point_change_to_the_top_eV": -0.12, "rev-vdW-DF2_prefactor_over_the_top_at_300_°C_per_s": "1.1e+13", "log10_rate_constant_per_s": {"rev-vdW-DF2": [-0.5, 1.9, 3.6], "r²SCAN+rVV10": [-1.9, 0.7, 2.6], "optB88-vdW": [-0.8, 1.7, 3.4], "RPBE": [-0.5, 1.9, 3.5], "range": [1.4, 1.2, 1.0], "range_without_RPBE": [1.4, 1.2, 1.0]}}}, "in_rev-vdW-DF2": {"apart": {"CH3OH*": "O to 2 Mo", "O*": "O to 3 Mo", "CH3O*": "O to 3 Mo", "OH*": "O to 3 Mo"}, "along_the_path": {"before": {"eV_against_the_top_on_the_structures_mesh": -0.29, "parting_O5–H6_Å": 0.99, "forming_H6–O7_Å": 1.84, "bonded": "O to 1 Mo; O to 3 Mo"}, "top": {"eV_against_the_top_on_the_structures_mesh": 0.0, "parting_O5–H6_Å": 1.29, "forming_H6–O7_Å": 1.17, "bonded": "O to 2 Mo; O to 3 Mo"}, "after": {"eV_against_the_top_on_the_structures_mesh": -0.41, "parting_O5–H6_Å": 2.65, "forming_H6–O7_Å": 0.98, "bonded": "O to 2 Mo; O to 3 Mo"}}, "at_the_top": {"bonds_to_the_slab_Å": {"O5–Mo(s)": [2.27, 2.27], "O7–Mo(s)": [2.06, 2.13, 2.15]}, "own_bonds_Å": {"C1–H2": 1.1, "C1–H3": 1.1, "C1–H4": 1.1, "C1–O5": 1.45, "H6–O7": 1.17}, "bader_charge_e": -1.03, "bader_charges_e": {"C1": 0.43, "H2": 0.05, "H3": 0.06, "H4": 0.03, "O5": -1.1, "H6": 0.61, "O7": -1.1}, "work_function_eV": {"the_layer_alone": 5.94, "with_it": 5.37}, "wavenumbers_cm-1": "964i 74 107 169 251 304 329 388 506 636 965 1120 1128 1180 1412 1427 1441 1629 2939 3019 3032", "to_the_nearest_spectators_Å": ["H4–O(l) 2.47", "O7–O(l) 2.67", "O7–O(l) 2.77"], "structure_Å": "C1 0.00 0.00 2.89; H2 0.53 -0.49 3.71; H3 -1.04 0.23 3.17; H4 0.53 0.93 2.63; O5 -0.01 -0.90 1.75; H6 -0.92 -1.81 1.82; O7 -1.70 -2.38 1.17; Mo(s) 1.36 -0.94 -0.05; Mo(s) -1.31 -0.68 -0.09; Mo(s) -3.27 -3.10 -0.08; Mo(s) -0.49 -3.34 -0.20; O(l) 2.25 0.70 0.87; O(l) -0.79 -4.88 1.07; O(l) -2.64 0.23 1.09"}}, "run_times": ["a search for a fragment's layers with the learned potential PET-MAD (89 atoms): 1,288 s on 16 vCPUs (AMD EPYC).", "anneals by molecular dynamics, and relaxations with a learned potential, and not DFT (76 atoms): 125 s on one shared H100.", "relaxations with a learned potential, and not DFT (76 atoms): 2 s on one shared H100.", "rev-vdW-DF2 relaxation of a slab in our DFT code, 5 runs (76 atoms): 40 to 286 s each on 16 vCPUs (AMD EPYC, Intel Xeon).", "rev-vdW-DF2 single point on a slab in our DFT code, with a search for lower electronic states, 4 runs (76 to 83 atoms): 20 to 597 s each on 16 vCPUs (AMD EPYC).", "a search for a fragment's poses with the learned potential PET-MAD (70 atoms): 112 s on 16 vCPUs (AMD EPYC).", "a search for a step's saddles with the learned potential PET-MAD, 2 runs (71 to 83 atoms): 789 to 1,245 s each on 16 vCPUs (AMD EPYC, Intel Xeon).", "a search for a fragment's poses among spectators with the learned potential PET-MAD (82 atoms): 244 s on 16 vCPUs (AMD EPYC).", "rev-vdW-DF2 search for a saddle and its ends in our DFT code, with the learned potential PET-MAD choosing the steps (83 atoms): 1,144 s on 16 vCPUs (Intel Xeon).", "r²SCAN+rVV10 single point on a slab in our DFT code, with a search for lower electronic states, 2 runs (76 to 83 atoms): 150 to 296 s each on 16 vCPUs (AMD EPYC).", "optB88-vdW single point on a slab in our DFT code, with a search for lower electronic states, 2 runs (76 to 83 atoms): 68 to 73 s each on 16 vCPUs (AMD EPYC, Intel Xeon).", "RPBE single point on a slab in our DFT code, with a search for lower electronic states, 2 runs (76 to 83 atoms): 35 to 159 s each on 16 vCPUs (AMD EPYC, Intel Xeon).", "rev-vdW-DF2 force constants of an adsorbate by finite differences in our DFT code, 2 runs (83 atoms): 331 to 523 s each on 16 vCPUs (AMD EPYC)."]}